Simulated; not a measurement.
{"formula": "SrCo2V2O8", "space_group": "I4_1cd", "property": "relaxed structure and formation energy", "method": {"name": "r²SCAN+U (U = 2.3 eV on Co and 1 eV on V)", "program": "dft", "known_error": "On oxides and halides with a U in our tests, it missed measured formation enthalpies by 0.03 eV per atom and volumes by 1% on average. Its competing phases and elements may have used any of our builds. Put on one zero, their energies agreed within 0.13 meV per atom in nine of ten, but about one magnetic run in fifty ended in another state."}, "notes": ["A learned potential took the relaxation's first steps, and DFT finished it. No distortion of lower symmetry was looked for, except any that an order of spins or orbitals brings, so the crystal may be unstable against one.", "The hull is built from a list of measured and predicted phases of these elements, in the same method. Most of those were relaxed by a learned potential and then loosely by DFT, which in a few left the potential's cell as it was.", "The energies of the metals with a U, and of O₂, F₂ and Cl₂, each have a shift that is fitted to measured formation enthalpies.", "A label such as O1 counts that element's sites, in the structure's order.", "The formation energy is relative to fcc Sr (ferromagnetic in r²SCAN, unlike the real metal; the moments lower that metal by about 8 meV per Sr atom), Co's fitted energy, V's fitted energy and O₂'s fitted energy.", "Our list of phases has no other structure of this formula, so none was compared.", "In our tests on oxides, the gap in r²SCAN with a U missed measured ones by 0.5 eV on average, and was about as often too wide as too narrow.", "r²SCAN+U can choose the wrong magnetic order, or give one to a crystal that really has none."], "caution": "Some of these results are doubtful; see the notes after them.", "structure": {"cell": {"a": 12.256, "c": 8.457}, "sites": [["Sr", "8a", 0, 0, 0], ["Co", "16b", 0.1666, 0.1702, 0.2883], ["V", "16b", 0.0796, 0.2616, 0.9178], ["O", "16b", 0.0007, 0.173, 0.3197], ["O", "16b", 0.0035, 0.3554, 0.5076], ["O", "16b", 0.1559, 0.1831, 0.048], ["O", "16b", 0.1594, 0.332, 0.782]], "relaxed_in": "r²SCAN+U (U = 2.3 eV on Co and 1 eV on V)", "before_relaxation": {"source": "a calculated one from the Materials Project", "space_group": "I4_1cd", "cell": {"a": 12.452, "c": 8.51}, "sites": [["Sr", "8a", 0, 0, 0], ["Co", "16b", 0.1667, 0.1692, 0.2833], ["V", "16b", 0.0795, 0.2616, 0.9148], ["O", "16b", 0.0018, 0.1723, 0.3173], ["O", "16b", 0.0039, 0.3562, 0.5054], ["O", "16b", 0.1579, 0.1826, 0.0445], ["O", "16b", 0.1582, 0.332, 0.7763]]}}, "values": {"formation_energy_eV_per_atom": -2.308, "energy_above_hull_meV_per_atom": 0, "band_gap_eV": 2.82, "gap_is_direct": true, "least_direct_gap_eV": 2.82, "density_g_per_cm3": 4.55, "volume_Å3_per_atom": 12.21, "magnetic_order": "antiferromagnetic", "kind_of_order_is_decided_in_this_method": true, "net_moment_μB_per_formula_unit": 0.0, "dimensions_of_bonding": 3, "is_polar": true, "nearest_neighbours_Å": {"V–O": 1.68, "Co–O": 2.04, "Sr–O": 2.61}, "neighbours": {"Sr": "10 O at 2.61 to 2.97 Å [2 more O at 3.44 Å]", "Co": "6 O at 2.04 to 2.14 Å [CoO₆ octahedron, angles 83 to 97°]", "V": "4 O (1 at 1.68, 1 at 1.71 and 2 at 1.74 Å) [VO₄ tetrahedron, angles 106 to 114°]", "O1": "1 V at 1.68 Å, 1 Co at 2.05 Å (V–O–Co 131°) and 1 Sr at 2.61 Å", "O2": "1 V at 1.71 Å, 1 Co at 2.08 Å (V–O–Co 124°) and 2 Sr at 2.71 and 2.81 Å", "O3 and O4": "1 V at 1.74 Å, 2 Co at 2.04 to 2.14 Å and 1 Sr at 2.85 to 2.97 Å"}, "shortest_distances_of_other_pairs_Å": {"Co–Co": 2.91, "Co–V": 3.34, "Sr–V": 3.39, "Sr–Co": 3.42, "V–V": 3.64}, "lowest_mixture_of_other_formulas": [{"formula": "Co3V2O8", "space_group": "Cmce", "share_of_atoms": 0.5, "formation_energy_eV_per_atom": -1.917, "structure_is_from": "the Materials Project"}, {"formula": "Sr2V2O7", "space_group": "P-1", "share_of_atoms": 0.423, "formation_energy_eV_per_atom": -2.94, "structure_is_from": "the Materials Project"}, {"formula": "CoO", "space_group": "P6_3mc", "share_of_atoms": 0.077, "formation_energy_eV_per_atom": -1.233, "structure_is_from": "the Materials Project"}], "energy_above_that_mixture_meV_per_atom": -11}, "notes_on_the_results": {"notes": ["Through its 10 O, Sr shares faces with 2 Co, edges with 2 Sr, 2 Co and 4 V, and corners with 4 Co and 2 V. Through its 6 O, Co shares a face with 1 Sr, edges with 1 Sr and 2 Co, and corners with 2 Sr and 6 V. Through its 4 O, V shares edges with 2 Sr, and corners with 1 Sr and 6 Co.", "The CoO in the mixture lies 4 meV per atom below its usual form, which is in space group Fm-3m (COD 1533087).", "The relaxed crystal is itself among the listed phases, one from the Materials Project, and the Materials Project or the COD lists a sample in its space group.", "Occupations of the d shells' natural orbitals, out of 1 for each spin, with U = 2.3 eV on Co and 1 eV on V: Co, majority 1.00 × 2, 0.99, 0.98 × 2 and minority 0.99 × 2, 0.12 × 2, 0.04; V, 0.36, 0.34 × 2, 0.30, 0.29 in both spins.", "The electrons with a U may settle in several states, and this is the lowest that a search found in this cell.", "The band gap is direct, at Γ."]}, "run_times": {"relaxation_and_ground_state": ["The learned potential PET-OMat, first guess at the structure, which DFT may not use (52 atoms): 13 s on 4 vCPUs (AMD EPYC).", "r²SCAN+U single point, 39 runs (spin-polarised): from 29 s (52 atoms, 3×3×3 k-mesh, light settings) to 3.0 min (104 atoms, 12 k-points, light settings) on 16 vCPUs (AMD EPYC), summing to 43 min.", "r²SCAN+U single point (52 atoms, 3×3×3 k-mesh, light settings): 35 s on 4 vCPUs (AMD EPYC).", "r²SCAN+U search for the lowest filling of the orbitals (52 atoms, 2×2×2 k-mesh, spin-polarised, light settings): 22 min on 16 vCPUs (AMD EPYC).", "r²SCAN+U search for the lowest filling of the orbitals (52 atoms, 2×2×2 k-mesh, spin-polarised, light settings): 2.0 min on 4 vCPUs (AMD EPYC).", "r²SCAN+U relaxation (52 atoms, 3×3×3 k-mesh, spin-polarised, 6 steps): 1.7 min on 16 vCPUs (AMD EPYC).", "r²SCAN+U single point with band energies, 2 runs (52 atoms, 81 k-points, spin-polarised): 90 s (bands at 4 k-points) and 2.5 min (bands at 32 k-points) on 16 vCPUs (AMD EPYC).", "Together these used 19 vCPU-hours."]}}